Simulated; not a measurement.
{"formula": "BaIn2O4", "space_group": "P2_1/m", "property": "relaxed structure and formation energy", "method": {"name": "r²SCAN", "program": "dft", "known_error": "On oxides and halides in our tests, it missed measured formation enthalpies by 0.07 eV per atom and volumes by 1% on average. Its competing phases and elements may have used any of our builds. Put on one zero, their energies agreed within 0.13 meV per atom in nine of ten, but about one magnetic run in fifty ended in another state."}, "notes": ["A learned potential took the relaxation's first steps, and DFT finished it. No distortion of lower symmetry was looked for, except any that an order of spins or orbitals brings, so the crystal may be unstable against one.", "The hull is built from a list of measured and predicted phases of these elements, in the same method. Most of those were relaxed by a learned potential and then loosely by DFT, which in a few left the potential's cell as it was.", "A label such as In1 counts that element's sites, in the structure's order.", "The formation energy is relative to bcc Ba, tetragonal In and O₂ molecules.", "The gap in r²SCAN is typically 20 to 30% too narrow, by our tests."], "values": {"formation_energy_eV_per_atom": -2.17, "energy_above_hull_meV_per_atom": 0, "cohesive_energy_eV_per_atom": 4.77, "band_gap_eV": 2.8, "gap_is_direct": false, "least_direct_gap_eV": 2.9, "density_g_per_cm3": 6.5, "volume_Å3_per_atom": 15.74, "magnetic_order": "none", "dimensions_of_bonding": 3, "is_polar": false, "nearest_neighbours_Å": {"In–O": 2.15, "Ba–O": 2.68}, "neighbours": {"Ba": "7 O at 2.68 to 2.83 Å", "In1": "6 O at 2.17 to 2.26 Å [InO₆ octahedron, angles 81 to 100°]", "In2": "6 O (1 at 2.15, 3 at 2.18 and 2 at 2.20 Å) [InO₆ octahedron, angles 84 to 97°]", "O1 and O3": "2 In at 2.17 to 2.18 Å (93 to 96° apart) and 3 Ba at 2.68 to 2.83 Å", "O2": "4 In (1 at 2.18, 2 at 2.20 and 1 at 2.26 Å) and 1 Ba at 2.83 Å", "O4": "4 In (1 at 2.15, 1 at 2.22 and 2 at 2.23 Å)"}, "shortest_distances_of_other_pairs_Å": {"In–In": 3.15, "Ba–In": 3.31}, "lowest_mixture_of_other_formulas": [{"formula": "Ba2In2O5", "space_group": "Ima2", "share_of_atoms": 0.643, "formation_energy_eV_per_atom": -2.317, "structure_is_from": "the Materials Project"}, {"formula": "In2O3", "space_group": "Ia-3", "share_of_atoms": 0.357, "formation_energy_eV_per_atom": -1.851, "structure_is_from": "the Materials Project"}], "energy_above_that_mixture_meV_per_atom": -20}, "measured": ["Measured on BaIn2O4 (monoclinic, P21/c): band gap 2.8 eV (powder, diffuse reflectance).", "Measured on BaIn2O4 (P21/c): volume 14.68 Å³/atom (diffraction)."], "structure": {"cell": {"a": 6.379, "b": 4.352, "c": 8.09, "beta": 101.19}, "sites": [["Ba", "2e", 0.2315, 0.25, 0.4267], ["In", "2e", 0.3457, 0.25, 0.8684], ["In", "2e", 0.8442, 0.25, 0.8883], ["O", "2e", 0.0396, 0.25, 0.6946], ["O", "2e", 0.1454, 0.25, 0.0702], ["O", "2e", 0.5593, 0.25, 0.6895], ["O", "2e", 0.6376, 0.25, 0.0693]], "relaxed_in": "r²SCAN", "before_relaxation": {"source": "a calculated one from the Open Quantum Materials Database", "space_group": "P2_1/m", "cell": {"a": 6.394, "b": 4.393, "c": 8.082, "beta": 100.95}, "sites": [["Ba", "2e", 0.2322, 0.25, 0.4261], ["In", "2e", 0.3462, 0.25, 0.867], ["In", "2e", 0.8446, 0.25, 0.8884], ["O", "2e", 0.0399, 0.25, 0.6923], ["O", "2e", 0.1461, 0.25, 0.0714], ["O", "2e", 0.5608, 0.25, 0.6866], ["O", "2e", 0.637, 0.25, 0.0717]]}}, "notes_on_the_results": {"notes": ["Through its 7 O, Ba shares faces with 2 In, edges with 6 Ba and 1 In, and corners with 8 In. Through its 6 O, In1 shares edges with 1 Ba and 6 In, and corners with 5 Ba and 2 In (In–O–In 154°). Through its 6 O, In2 shares faces with 2 Ba, edges with 6 In, and corners with 3 Ba and 2 In (In–O–In 163°).", "Another structure of this formula, one built by analogy with a form of SrIn₂O₄, in space group Pnma, lies 1 meV per atom above the crystal, which counts as a tie, and its volume is about 10% smaller.", "Another structure of this formula, one from the Materials Project in space group P2_1/c, lies 20 meV per atom above the crystal.", "The relaxed crystal is itself among the listed phases, one from OQMD.", "No moments survive from a start with parallel spins.", "The band gap is indirect, from a point near k = (0, 0.48, 0) to Γ. The least direct gap lies at Γ. Here k is in the reciprocal axes of the conventional cell."]}, "run_times": {"relaxation_and_ground_state": ["The learned potential PET-MAD, first guess at the structure, which DFT may not use (14 atoms): 10 s on 4 vCPUs (AMD EPYC).", "r²SCAN single point, 2 runs (14 atoms): 18 s (48 k-points, spin-polarised) and 19 s (180 k-points) on 4 vCPUs (AMD EPYC).", "r²SCAN relaxation (14 atoms, 48 k-points, 5 steps): 7 s on 16 vCPUs (AMD EPYC).", "r²SCAN single point with band energies (14 atoms, 48 k-points, bands at 108 k-points): 6 s on 16 vCPUs (AMD EPYC).", "r²SCAN single point with band energies, 2 runs (14 atoms, 48 k-points, bands at 10 k-points): 10 to 11 s each on 4 vCPUs (AMD EPYC).", "Together these used 8.0 vCPU-minutes."]}}